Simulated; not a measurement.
{"film": "amorphous Ga–Zn oxide (Ga:Zn = 5:1)", "defect": "an oxygen vacancy", "method": "Plane-wave PAW DFT in VASP 6.6.1, with the potentials In_d, Ga_d_GW, Zn, O and H, at 450 eV, in a periodic amorphous cell of about 72 metal atoms, made self-consistent at the one k-point (¼, ¼, ¼). Each run begins with a rough one in PBEsol, which in a charged cell gives a BRMIX warning, as it starts from neutral atoms. Every run is a single point at a structure that r²SCAN relaxed in our DFT code, in a cell that a learned potential had quenched. A defect's structure is a minimum from a search about one site. It needn't be the lowest there, nor its charge the stable one. The cell has one defect for about 100 O, and a uniform background cancels any charge. Its O are matched to the perfect film's by the least movement, which also names any vacant site, and a distance from the defect is from the nearest of that site and its H. r²SCAN and LAK are meta-GGAs, and HSE06 is a screened hybrid. A quadrupole coupling, as NMR sees it, is C_Q = eQV_zz/h, where V_zz is the largest principal value in size of the electric field gradient at the nucleus, with the atoms at rest and no spin. η is that tensor's asymmetry, from 0 to 1, and near 1 the sign of C_Q means little. Q is 2.85783 for ²H, −25.58 for ¹⁷O, 772 for ¹¹⁵In, 107 for ⁷¹Ga and 122 for ⁶⁷Zn, in mb (Pyykkö, Mol. Phys. 116, 1328, 2018), the last good to 8%. The cores are frozen, so their polarisation is left out. The atoms described are any H, any hydroxyl's O, the nearest metal to any H on metal and, where electrons are trapped, the nearby metal or pair of metals whose spheres gain most s electrons in r²SCAN. Beside an H, those must also match the metals that hold the electrons in our DFT code. If that leaves no O or no metal, the most changed one is added, which is that within 4 Å whose 1s level the defect moves most, up or down. In, Ga and Zn count as bonded to O within 2.65, 2.35 and 2.5 Å, and to H within 2.45, 2.2 and 2.25, and H to O within 1.3.", "film's_making": "The film is modelled by 8 cubic, periodic and stoichiometric cells of 174 atoms, with no surface and no hydrogen of their own. A learned potential cooled each from a melt, at 10 K/ps from 1,900 to 700 K, at no pressure. r²SCAN relaxed the cells to zero pressure, though a cube keeps a shear stress of about 1 GPa, and aged them: it put a vacancy (neutral, and +2) or a proton at each O, or a hydride beside each metal atom, relaxed, undid that and relaxed again, and kept any form that was over 0.04 eV lower with no O–O or metal–metal bond. A wider search can still find lower ones. A sputtered or ALD film isn't made so, and its structure may differ.", "known_errors": "Against PySCF's r²SCAN with all electrons in 11 small molecules, the gradients at In, Ga and Zn were on average 10 to 12% too small with the usual potentials, and 2 to 4% with semicore ones, which free the next s and p shells. With either they were about 4% too small at O, and 3% too large at H. In four cells of amorphous InGaZnO₄, semicore potentials raised In's by 10%, Ga's by 9% and Zn's by 4%. No value here is corrected for that. In five defects' cells with the usual potentials, a cutoff of 600 eV or four k-points moved an element's in r²SCAN by under 1% on average. No larger cell was tried, and no second code has repeated a film.", "lab_check": "Against seven measured couplings of Zn, Ga and O in crystalline oxides and hydroxides, r²SCAN's median miss was 20%, which misses our bar of 15%, LAK's 20% and HSE06's 18%. r²SCAN's were 20 to 26% too small at three Ga, 43% at the one Zn, and up to 17% too large at three O. With semicore potentials, which we tried afterwards, its median miss was 18%. We found none at In or H, or in a film.", "series": "Quadrupole couplings: oxygen vacancies in amorphous Ga–Zn oxide (Ga:Zn = 5:1)", "cell": {"name": "cell 7, site 93", "atoms_with_no_defect": "Ga60 Zn12 O102", "side_Å": 12.86, "film's_density_g/cm³": 5.2}, "charge": "+2", "metals_about_the_vacant_site_in_the_perfect_film": "Ga3", "atoms_within_4_Å_of_the_defect_or_described_below,_by_their_numbers_in_this_cell,_xyz_in_Å": "the vacant site: 0.00 0.00 0.00; O 143: -0.64 -0.55 -1.60; O 156: 1.63 0.94 -0.69; Ga 21: 0.07 1.44 -1.60; O 128: -2.15 -0.19 0.90; O 92: 0.11 2.10 1.12; Ga 1: -1.06 0.98 1.93; Ga 46: -2.28 -0.06 -0.93; Ga 11: 0.15 -2.16 -1.27; Ga 54: 1.92 1.70 1.01; O 82: -1.78 1.68 -1.29; O 119: 0.02 -2.81 0.38; Ga 3: 2.66 -0.25 -1.55; O 122: -0.28 -0.03 3.25; O 91: 1.86 -1.86 -1.97; O 101: 2.48 0.38 2.15; O 141: 0.60 1.05 -3.37; O 95: 0.45 3.32 -1.72; Ga 55: -3.09 -1.57 1.74; Ga 36: 1.48 -3.37 1.24", "about_this_form": ["The film doesn't go back once this defect is undone, so its changes include a lasting rearrangement."], "nuclei": [{"nucleus": "¹⁷O of atom 119", "is": "the most changed O within 4 Å", "neighbours_(and_how_many_O_each_metal_has)": "Ga at 1.77 Å (4 O), Ga at 1.78 Å (4 O)", "from_the_defect_Å": 2.84, "in_the_perfect_film": "Ga at 1.82 Å (4 O), Ga at 1.85 Å (4 O), Zn at 2.08 Å (4 O)", "moved_from_there_Å": 0.54, "in_the_perfect_film_in_r²SCAN": {"C_Q_MHz": 5.94, "η": 0.3}, "C_Q_MHz": {"r²SCAN": 4.64, "LAK": 4.29, "HSE06": 4.85}, "η": {"r²SCAN": 0.97, "LAK": 0.95, "HSE06": 0.98}}, {"nucleus": "⁷¹Ga of atom 46", "is": "the most changed metal within 4 Å", "neighbours": "O at 1.83, 1.84, 1.84 and 1.87 Å; nearest metal Ga at 2.86 Å", "from_the_defect_Å": 2.46, "in_the_perfect_film": "O at 1.78, 1.84, 1.87 and 1.89 Å; nearest metal Ga at 3.04 Å", "moved_from_there_Å": 0.29, "in_the_perfect_film_in_r²SCAN": {"C_Q_MHz": -14.3, "η": 0.68}, "C_Q_MHz": {"r²SCAN": 10.5, "LAK": 10.5, "HSE06": 11.0}, "η": {"r²SCAN": 0.31, "LAK": 0.3, "HSE06": 0.31}}], "other_atoms_within_4_Å": {"columns": "the atom (and its neighbours), its distance from the defect in Å, C_Q in MHz in the perfect film in r²SCAN, the same here in r²SCAN, LAK and HSE06, and η here in r²SCAN", "rows": ["O 143 (Ga3) 1.81 5.00 3.18 2.94 3.35 0.62", "O 156 (Ga3) 2.00 4.85 5.58 5.13 5.84 0.25", "Ga 21 (5 O, was 6 O) 2.15 28.1 -12.4 -12.5 -12.7 0.51", "O 128 (Ga3) 2.34 6.38 6.48 5.99 6.69 0.25", "O 92 (Ga2Zn, was Ga3Zn) 2.38 -3.63 -4.86 -4.64 -5.04 0.97", "Ga 1 (4 O, was 5 O) 2.41 9.3 12.0 12.1 12.8 0.86", "Ga 11 (4 O) 2.51 -16.7 -21.6 -21.4 -22.4 0.24", "Ga 54 (4 O) 2.76 19.9 18.4 18.5 19.0 0.82", "O 82 (Ga3) 2.77 5.43 5.61 5.20 5.84 0.14", "Ga 3 (4 O) 3.09 13.5 13.9 13.9 14.6 0.53", "O 122 (Ga2Zn) 3.27 6.00 5.84 5.40 6.03 0.24", "O 91 (Ga3) 3.28 5.86 5.56 5.21 5.75 0.48", "O 101 (Ga3) 3.30 6.86 6.54 6.08 6.73 0.14", "O 141 (Ga2Zn) 3.58 -5.11 -4.41 -4.17 -4.58 0.53", "O 95 (Ga3Zn) 3.76 -2.27 3.58 3.43 3.65 0.73", "Ga 55 (4 O) 3.87 -21.0 19.4 19.4 20.4 0.89", "Ga 36 (4 O) 3.88 -18.6 -24.8 -24.5 -25.8 0.20"]}, "run_times": ["r²SCAN ground state, with core levels and field gradients, in VASP, 2 runs (173 to 174 atoms): 583 to 826 s each on 16 vCPUs (AMD EPYC).", "LAK ground state, with core levels and field gradients, in VASP (173 atoms): 544 s on 16 vCPUs (Intel Xeon).", "HSE06 ground state, with core levels and field gradients, in VASP (173 atoms): 3,501 s on 16 vCPUs (Intel Xeon)."]}